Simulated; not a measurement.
{"material": "amorphous Sn₇₉Zn₂₁ oxide", "family": "amorphous oxide semiconductors", "design": {"base": "Sn", "second": "Zn", "second_percent": 21, "third": null, "third_percent": 0, "fourth": null, "fourth_percent": 0}, "nominal_atomic_percent": {"O": 64.16, "Sn": 28.32, "Zn": 7.53}, "method": "The learned potential PET-MAD-S 1.6 cooled 6 melts of about 99 atoms (starting temperature 3200 to 3800 K) at 71 to 84 K/ps, with its pressure corrected to DFT's, to 45% of their starting temperature, and then to 300 K in a few ps. r²SCAN+rVV10 then relaxed each glass's atoms and volume at 0 K. Springs kept the hot anions from pairing. So fast a quench leaves more disorder than a real glass has, and the composition may really crystallise or unmix. VASP then calculated the cells in r²SCAN+rVV10 at one k-point, without spin. A cell counts as relaxed if no force is over 0.15 eV/Å. A learned potential proposes how the ions follow a strain or a field, and directions in which it slides are pinned. That can leave one cell's modulus a fifth too high. The moduli are Voigt's averages, an upper bound. Neighbours are counted within 1.32 times the cation's usual distance to its three nearest anions, and their means are over the cations. The mean bond length averages each kind of bond's median. The formation energy is from the elements' crystals and molecules, whose runs had their own cutoff and k-meshes, with no correction. The electrons' responses are plain r²SCAN's. ε∞ is from our DFT code, by perturbation theory on a 3×3×3 mesh, with the cells as VASP had relaxed them. The ions' part of κ is VASP's, with Born charges from a finite field at one k-point. The spectrum is VASP's, of independent electrons on a 3×3×3 mesh, with the empty bands raised by HSE06's shift. Tauc's line is fitted where α is 30,000 to 200,000 per cm, and no gap is given where it ends well below the cells' lowest transitions. The index is at 633 nm, from our DFT code's ε∞, with that spectrum's dispersion.", "check_against_measurements": {"summary": "Against measurements on dense films and bulk glasses of oxides and oxynitrides, this method's mean error, and its root-mean-square error in a change, were: density 1% low and 5% (45 cases); Young's modulus 18% low and 21% (29 cases); index 1% high and 3% (34 cases); dielectric constant κ 3% low and 37% (76 cases); Tauc gap 13% low and 23% (31 cases, and 1 with no value). Over amorphous materials of all sorts, they were 1% high and 2% for 50 bond lengths, and 1% high and 13% for 53 coordination numbers. No formation energy or thermal conductivity was compared. Those cases had ε∞ from VASP's finite field at one k-point, so the index and κ with our DFT code's ε∞ haven't been compared with measurements.", "properties": {"density": {"bar": "met", "least_change_taken_as_resolved": "12%"}, "Young's modulus": {"bar": "missed, with an error in a change of 21% (23% among films), against a bar of 11% and 64% for predicting no change", "least_change_taken_as_resolved": "26%"}, "refractive index": {"bar": "missed, with an error in a change of 4.1% among films, against a bar of 3.5% and 19% for predicting no change", "least_change_taken_as_resolved": "7%"}, "dielectric constant κ": {"bar": "missed, with an error in a change of 37% (45% among films), against a bar of 15% and 90% for predicting no change", "least_change_taken_as_resolved": "57%"}, "mean bond length": {"bar": "missed, with an error in a change of 2.7% among films, against a bar of 2% and 22% for predicting no change", "least_change_taken_as_resolved": "4%"}, "mean coordination number": {"bar": "missed, with an error in a change of 13% (15% among films), against a bar of 10% and 69% for predicting no change", "least_change_taken_as_resolved": "17%"}}}, "density_g_per_cm3": {"mean": 6.353, "standard_error": 0.047, "cells": 6}, "youngs_modulus_gpa": {"mean": 121.11, "standard_error": 5.158, "cells": 6}, "refractive_index": {"mean": 2.109, "standard_error": 0.011, "cells": 4}, "static_dielectric_constant": {"mean": 13.935, "standard_error": 0.662, "cells": 4}, "mean_coordination": {"mean": 5.559, "standard_error": 0.038, "cells": 6}, "mean_bond_length_angstrom": {"mean": 2.054, "standard_error": 0.003, "cells": 6}, "formation_energy_ev_per_atom": {"mean": -1.711, "standard_error": 0.006, "cells": 6}, "reuss_lower_bound_on_youngs_modulus_gpa": 110.889, "neighbours": {"O": {"Sn": {"number": 2.554, "median_distance_angstrom": 2.062}, "Zn": {"number": 0.554, "median_distance_angstrom": 2.019}}, "Sn": {"O": {"number": 5.792, "median_distance_angstrom": 2.062}}, "Zn": {"O": {"number": 4.689, "median_distance_angstrom": 2.019}}}, "notes_on_the_results": {"remarks": ["HSE06's highest filled and lowest empty levels at Γ, which may be a defect's, lie 2.45, 2.44, 2.04, 2.39 eV apart in the cells. It puts the six levels on each side of the gap 1.16 eV further apart, on average, than r²SCAN does.", "No Tauc gap is given, since the fitted line ends below the cells' lowest transitions.", "The cells' own indices are 2.125, 2.100, 2.128, 2.084, and those cells' mean density is 6.312 g/cm³."]}, "run_times": ["melt and quench on the learned potential PET-MAD-S 1.6, 6 runs (98 to 100 atoms): 2,431 to 4,675 s each on 16 vCPUs (AMD EPYC, Intel Xeon).", "r²SCAN response to a field in our DFT code, 4 runs (98 to 100 atoms): 27 to 37 s each on one H100."]}